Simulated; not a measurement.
{"reaction": "In(dmp) → In + dmp", "what": "Loss of dmp from (3-dimethylaminopropyl)indium as a radical, in the gas", "ligands": {"dmp": "3-dimethylaminopropyl"}, "about": "Each species is calculated as one uncharged molecule in vacuum, in its lowest form found, whatever its form in a real solid, liquid or vapour. Molecules are chosen to fill series, and some have never been made.", "series": ["Loss of dmp from M(dmp) as a radical, in the gas", "Loss of X from InX as a radical, in the gas"], "method": {"program": "The DFT code, in Gaussian basis sets, with all electrons and scalar relativity (X2C).", "structures": "Shapes, conformers and spins were searched with the learned potential OrbMol-v2. The lowest few of each spin were then relaxed in PBE0-D3(BJ), which also gave the harmonic vibrations. That used x2c-TZVPPall on C and H, and the energies' basis on other atoms.", "energies": "Single points on those structures, each with a search for lower electronic states, in x2c-TZVPPall (quadruple zeta from K on) with added diffuse functions, and with no counterpoise correction. Open shells are unrestricted, and so is a singlet where that lowers it. Each species has the spin that is lowest in ωB97M-V, which is the main method. ωB97M(2) is a double hybrid.", "CCSD(T)": "On restricted Hartree–Fock orbitals, in x2c-TZVPPall, plus MP2's change on going to x2c-QZVPPall with added diffuse functions. Hf to Hg instead have cc-pwCVTZ-PP and cc-pwCVQZ-PP, with core potentials. The valence is correlated, with any shells just under it, and the rest is frozen. It isn't extrapolated to a complete basis.", "thermal_terms": "An ideal gas at 1 bar, of rigid rotors with PBE0-D3(BJ)'s unscaled harmonic vibrations. The entropy of modes under about 100 cm⁻¹ is damped by Grimme's formula. Only one conformer counts, so entropies and free energies of floppy molecules are rough. All the methods share these terms, and the spin–orbit shift.", "charges_and_bond_orders": "Intrinsic charges and spin populations come from the DFT code's own form of intrinsic atomic orbitals, and bond orders are Wiberg–Mayer indices in similar orbitals.", "spin_orbit_coupling": "Only degenerate radicals' first-order lowering is counted, from their PBE0 orbitals, or for a free atom from the DFT code's built-in PBE atom."}, "check_against_measurements": "This reaction counts as unchecked, as the check had too few cases like it. On 36 measured main-group bond enthalpies (nearly all to H, halogens or alkyls, and none of them to Ga or In), ωB97M-V is off by a mean of 10 kJ/mol (3.1%), and passes the marks that were set beforehand.", "check_of_the_search": "Of 139 random reactions that were searched again, with 2.5 times the effort and other random starts, 0 of 263 species and 2 of 32 saddles came out over 4 kJ/mol lower. The largest fall in a barrier was 41 kJ/mol (13%). The reaction enthalpies moved by a mean of 0.1 kJ/mol (0.04%). That leaves out 1 whose repeat hadn't ended.", "doubts": ["In has a degenerate ground state, whose spin–orbit lowering (about 19 kJ/mol to first order) is treated only roughly, and may be missed in part or wholly. Every method shares that error."], "products_less_reactants": {"enthalpy_at_298_K_kJ_per_mol": {"ωB97M-V": 240.3, "PBE0-D3(BJ)": 231.9, "r²SCAN-D4": 225.1, "ωB97M(2)": 246.7, "CCSD(T)": 243.3}, "agreement": "The 5 values agree on its sign. They span 22 kJ/mol, or 9% of ωB97M-V's.", "its_parts_kJ_per_mol": {"ωB97M-V electronic energy": 265.0, "spin–orbit shift": -18.9, "PBE0-D3(BJ) zero-point energy": -9.5, "heating to 298 K": 3.7}, "PBE0-D3(BJ)_entropy_at_298_K_J_per_mol_K": 143, "ωB97M-V_Gibbs_energy_at_1_bar_kJ_per_mol": {"298 K": 198, "500 K": 168, "700 K": 138}, "D3(BJ)_dispersion's_part_of_PBE0's_value_kJ_per_mol": 14.6}, "the_broken_bond_in_PBE0-D3(BJ)": {"ligand": "dmp", "binds": "by 2 of its 2 possible donor atoms", "distances_Å": {"In–C": 2.276, "In–N": 2.573}, "sum_of_those_bonds'_orders": 1.1, "ligand's_intrinsic_charge_e": -0.24, "ligand's_Bader_charge_e": -0.47, "electronic_energy_to_part_the_unrelaxed_fragments_kJ_per_mol": 298, "their_relaxation_afterwards_kJ_per_mol": {"the rest": 0, "the ligand": -42}}, "ceilings_on_the_rate": {"method": "A rough ceiling, as no path was searched: the equilibrium constant, times the rate at which the two products would rejoin if every collision of hard spheres 5 Å across did so, and at most kT/h. A barrier to rejoining, a change of spin or the need to line up makes the real rate lower, perhaps by powers of ten. It's the forward rate alone, in the high-pressure limit, so a small molecule at a reactor's pressure can be far slower, and a surface far faster. The rates aren't checked against measurements, and an error of 10 kJ/mol changes one 8-fold at 300 °C. The methods share their entropies, whose error can be tenfold too, and isn't in the spread.", "200 °C": {"log10_of_the_rate_per_s": {"ωB97M-V": -9.3, "PBE0-D3(BJ)": -8.3, "r²SCAN-D4": -7.6, "ωB97M(2)": -10.0, "CCSD(T)": -9.6}, "spread_across_methods_in_powers_of_ten": 2.4, "in_ωB97M-V": {"set_by": "the products' parting", "ΔH_kJ_per_mol": 241, "log10_of_the_prefactor_of_exp(−ΔH/RT)_per_s": 17.4}}, "300 °C": {"log10_of_the_rate_per_s": {"ωB97M-V": -4.6, "PBE0-D3(BJ)": -3.9, "r²SCAN-D4": -3.2, "ωB97M(2)": -5.2, "CCSD(T)": -4.9}, "spread_across_methods_in_powers_of_ten": 2.0, "in_ωB97M-V": {"set_by": "the products' parting", "ΔH_kJ_per_mol": 241, "log10_of_the_prefactor_of_exp(−ΔH/RT)_per_s": 17.4}}, "400 °C": {"log10_of_the_rate_per_s": {"ωB97M-V": -1.4, "PBE0-D3(BJ)": -0.7, "r²SCAN-D4": -0.2, "ωB97M(2)": -1.9, "CCSD(T)": -1.6}, "spread_across_methods_in_powers_of_ten": 1.7, "in_ωB97M-V": {"set_by": "the products' parting", "ΔH_kJ_per_mol": 241, "log10_of_the_prefactor_of_exp(−ΔH/RT)_per_s": 17.4}}}, "species": [{"species": "In(dmp)", "name": "(3-dimethylaminopropyl)indium", "formula": "C5H12InN", "spin": "singlet", "spins_tried": ["singlet", "triplet"], "starts_relaxed": {"by the learned potential": 30, "by DFT, until clearly higher": 2}, "in_PBE0-D3(BJ)": {"bonds_to_the_centre": [{"ligand": "dmp", "count": 1, "binds": "by 2 of its 2 possible donor atoms", "distances_Å": {"In–C": 2.276, "In–N": 2.573}, "sum_of_those_bonds'_orders": 1.1, "ligand's_intrinsic_charge_e": -0.24}], "angles_degrees": {"C–In–N": [75]}, "centre's_charge_e": {"intrinsic": 0.24, "Bader": 0.47}, "dipole_moment_D": 3.05, "highest_filled_level_eV": -4.66, "orbital_gap_eV": 3.66, "zero_point_energy_kJ_per_mol": 436.1, "entropy_at_298_K_J_per_mol_K": 400, "strongest_harmonic_infrared_bands_[cm⁻¹,km/mol]": [[2967, 39], [2987, 134], [2994, 97], [3007, 88], [3080, 56]], "atoms_Å": "In 0.000 0.000 0.000; C 1.496 1.569 -0.693; C 1.782 2.598 0.392; C 0.512 3.027 1.107; N -0.200 1.903 1.720; C -1.564 2.262 2.061; C 0.496 1.397 2.890; H 1.022 2.058 -1.556; H 2.420 1.119 -1.068; H 2.494 2.197 1.121; H 2.256 3.511 0.006; H 0.720 3.797 1.868; H -0.167 3.475 0.375; H -2.095 2.590 1.167; H -1.599 3.074 2.803; H -2.083 1.395 2.470; H 1.501 1.069 2.625; H 0.581 2.164 3.673; H -0.046 0.541 3.296"}}, {"species": "In", "name": "indium atom", "formula": "In", "spin": "doublet", "⟨S²⟩_in_ωB97M-V": 0.753, "spins_tried": ["doublet", "quartet"], "in_PBE0-D3(BJ)": {"centre's_intrinsic_spin_population": 1.0, "dipole_moment_D": 0.0, "highest_filled_level_eV": -3.6, "orbital_gap_eV": 1.68, "zero_point_energy_kJ_per_mol": 0.0, "entropy_at_298_K_J_per_mol_K": 174, "atoms_Å": "In 0.000 0.000 0.000"}}, {"species": "dmp", "name": "3-dimethylaminopropyl radical", "formula": "C5H12N", "smiles": "[CH2]CCN(C)C", "spin": "doublet", "⟨S²⟩_in_ωB97M-V": 0.753}], "run_times": ["search over shapes, conformers and spins, with the learned potential OrbMol-v2, 2 runs (18 to 19 atoms): 28 to 52 s each on 4 vCPUs (AMD EPYC).", "PBE0-D3(BJ) relaxations and vibrations, in the DFT code, 2 runs (18 to 19 atoms): 72 to 185 s each on 8 vCPUs (AMD EPYC).", "single points in four functionals, with PBE0's charges and bond orders, in the DFT code, 2 runs (18 to 19 atoms): 45 to 311 s each on 8 vCPUs (AMD EPYC).", "PBE0-D3(BJ) relaxations and vibrations, in the DFT code (1 atoms): 20 s on 4 vCPUs (AMD EPYC).", "single points in four functionals, with PBE0's charges and bond orders, in the DFT code (1 atoms): 30 s on 4 vCPUs (AMD EPYC).", "PBE0 single points without and with spin–orbit coupling, in the DFT code (19 atoms): 22 s on 8 vCPUs (AMD EPYC).", "CCSD(T) in a triple-zeta basis, and MP2 in a quadruple-zeta one, in the DFT code, 2 runs (18 to 19 atoms): 506 to 540 s each on 16 vCPUs (AMD EPYC, Intel Xeon).", "PBE0 single points without and with spin–orbit coupling, in the DFT code, 2 runs (1 to 18 atoms): 10 to 68 s each on 4 vCPUs (AMD EPYC).", "CCSD(T) in a triple-zeta basis, and MP2 in a quadruple-zeta one, in the DFT code (1 atoms): 14 s on 4 vCPUs (AMD EPYC).", "PBE0-D3(BJ) single points of the two unrelaxed fragments, in the DFT code (1 atoms): 12 s on 4 vCPUs (AMD EPYC)."]}